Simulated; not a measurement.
{"property": "core-level binding energies and their shifts (XPS)", "surface": "zinc-blende ZnS(110), with one H₂S for each top Zn, a third of them split into SH and H", "species": "What this step leaves on the surface.", "step": "First ligand exchange, on zinc-blende ZnS(110), with one H₂S for each top Zn, a third of them split into SH and H: TiCl₄ binds at S–H and loses Cl as HCl", "equation": "S–H* + TiCl₄ → S–TiCl₃* + HCl", "notation": "A star marks what is bound to the surface.", "molecules": ["TiCl₄, titanium tetrachloride", "HCl, hydrogen chloride"], "structure_from": "r²SCAN+rVV10 in our DFT code relaxed it, after a search with a learned potential. In that functional the step's energy is -0.08 eV, where a negative one is downhill. That doesn't show that the step occurs, and the product may have lower forms.", "series": ["Core levels after a step on several surfaces: TiCl₄ binds at X–H and loses Cl as HCl, changing the surface", "Core levels after a step on zinc-blende ZnS(110), with one H₂S for each top Zn, a third of them split into SH and H: MCl₄ binds at S–H and loses Cl as HCl, changing the central atom M", "Core levels after a step on zinc-blende ZnS(110), with one H₂S for each top Zn, a third of them split into SH and H: TiL₄ binds at S–H and loses L as HL, changing the ligand L"], "slab": "The slab was cut from the bulk crystal, with 5 atomic layers and a bare, relaxed back. The lowest 2 are held. The top's arrangement is the lowest in DFT of several that annealing with the learned potential PET-MAD-S proposed. Here its cell has 30 Zn, 36 S, 11 H, Ti and 3 Cl in all, on 1.22 nm², which makes 0.82 of the added species per nm². Its whole H₂S molecules would probably leave at the temperatures of deposition. The clean face is metastable, as a rearranged form of a slab of 78 atoms lies about 0.1 eV lower in r²SCAN+rVV10.", "definition": "A binding energy is the energy that takes one electron out of that atom's core shell, with the other electrons relaxed and the nuclei held, as in the main line of an X-ray photoelectron spectrum (XPS). It counts from the clean face's vacuum level, with the substrate's own lines held where they are on the clean face, as spectra are aligned in practice. A measured spectrum counts from the sample's Fermi level, and so lies several eV lower, so it's the distances between the lines here, the substrate's included, that compare with one. A shift is this line less the other, so that a positive one is a higher binding energy. Its initial-state part is the change in the depth of the shell's Kohn–Sham level without a hole, and its final-state part is the rest, which is negative where the hole is better screened. Satellites, multiplets and vibrations are left out.", "method": "Plane-wave PAW DFT in VASP 6.6.1, in r²SCAN, HSE06 and PBEsol, all on that one structure, with a cutoff of 450 eV, real-space projectors, Gaussian smearing of 0.05 eV, a shifted 2×2 mesh, and the Coulomb kernel cut off across the vacuum. The PAW files are Zn, S_GW, H, Ti_sv and Cl_GW. Each energy is the difference of two self-consistent total energies, with and without the hole (ΔSCF). The hole is spherical and has no spin, and the rest of the core is frozen. The runs have no spin. The electron leaves the slab. Our own classical correction turns the thin slab, with a hole in every cell, into a thick solid with one hole. It treats the hole as a charge in a layered dielectric (after Komsa and Pasquarello, Phys. Rev. Lett. 110, 095505, 2013), whose permittivity is the slab's own answer to a field in r²SCAN. With a hole the bands' fillings are held, with few or no empty bands, so VASP's warnings of too few bands and of their order are expected. The energy is minimised until a step gains under 3 meV, or for at most 16 steps (twice, if those still gain over 30), in PBEsol from the ground state's orbitals, and then in each other functional from the last one's. That aims at the state which grows out of the ground state, though where the hole pulls an empty level down, electrons can drift into it. HSE06 took one point of that mesh, plus r²SCAN's change from there to the whole mesh. Charges are Bader's, from critic2, and count the hole's own. They're only a rough guide to a shift, since a hole makes its atom's basin swell, and the border between two atoms of one element moves easily. So a species' gain of Bader electrons overstates what the hole draws from the slab, most of all where its atom is bonded to the surface. A bond here is a distance within about 0.4 Å of the sum of two covalent radii.", "scale": "The calculation gives only differences, so each functional is made to match one measured line of each element, which no shift depends on: Ti 2p3/2 at 453.8 eV from the Fermi level in titanium (as given by the X-Ray Data Booklet), with HSE06 made to match r²SCAN on TiCl4 gas instead; Cl 2p3/2 at 207.39 eV in HCl gas (as given by Beach, 1985); S 2p3/2 at 170.2 eV in H2S gas (as given by Jolly, 1980); Zn 2p3/2 at 1021.8 eV from the Fermi level in zinc (as given by the X-Ray Data Booklet), with HSE06 made to match r²SCAN on ZnMe2 gas instead. ", "known_errors": "Our lab check was on bare and ended faces of Si, Ge, diamond and SiC, small organic molecules on Si and Ge, and bare III–V faces. r²SCAN missed 31 measured shifts between two lines of one element in one sample by 0.12 eV on average, or 25% of their mean size (HSE06 by 0.12 eV and PBEsol by 0.14 eV), and by 0.6 at most, and had the right sign in 24 of the 25 of 0.2 eV or more. It missed 6 distances between lines of unlike elements by 0.17 eV on average, or 0.06% (HSE06 by 0.16 eV and PBEsol by 0.24 eV), and by 0.3 at most. In a change of those from one species or surface to another it missed by 0.23 eV, or 25% of the changes' mean size. That met our own marks. It had no case like this one, with such a species on this sort of substrate, so these values' errors may be larger. A transition metal's own line in a compound is less sure: r²SCAN missed 6 measured shifts of Ti, Cr, Fe and Co between gases by 0.45 eV on average, or 18% (HSE06 by 0.30 eV). The scale of Ti and Zn is set in a metallic crystal, and carries over to other materials less well. On such scales r²SCAN's binding energies of gases were off from measurements by -0.1 to +0.1 eV for Sn, -1.2 to -0.3 eV for Ti, -1.1 to -0.3 eV for Cr, +0.3 to +0.4 eV for Fe and +0.2 to +0.9 eV for Co (at most 0.3%), and no other element was tested. A distance between such a line and another element's has that error too, and shifts between like compounds should be surer. On the molecules by which we chose the PAW files, r²SCAN's shifts differed on average from those of all-electron PySCF, whose whole core relaxes, by 0.09 eV for Ti (3%; 3 molecules; 0.10 eV in the final-state part alone), 0.09 eV for Cl (3%; 7 molecules; 0.03 eV in the final-state part alone), 0.29 eV for S (6%; 6 molecules; 0.05 eV in the final-state part alone) and 0.14 eV for Zn (6%; 3 molecules; 0.29 eV in the final-state part alone). In tests on a few insulators and semiconductors, a line moved by 0.03 eV on average and 0.16 at most with the holes twice as far apart, at the same coverage (21 holes, in PBEsol); by 0.03 eV on average and 0.10 at most with a thicker slab (9 holes, in PBEsol); by 0.01 eV on average and 0.08 at most with a finer k-mesh (15 holes, in PBEsol); by 0.03 eV on average and 0.13 at most with a cutoff of 600 eV and exact projectors (9 holes, in r²SCAN). Between our thin slabs of one compound, the distance of the substrate's own lines from each other varies by up to about 0.4 eV (0.7 in SrTiO₃). No shift of a surface species from a free molecule was checked against measurements, and such a one also has the error of the face's vacuum level. The lines are for this coverage, and include the field of the species in the other cells. In three PBEsol tests outside metals, a quarter of the coverage moved a line by 0.14 to 0.37 eV, or 14 to 27% of the species' change to the vacuum level. A line also depends on its structure: bonds 0.02 Å shorter moved one molecule's Hf 4f by 0.22 eV.", "substrate": {"about": "Its own lines are of a hole on one atom near the clean slab's middle, which is only 6 Å under its outermost atoms, moved by their initial-state shifts to the mean of that element's atoms there.", "binding_energy_eV": {"Zn 2p3/2": {"r²SCAN": 1026.57, "HSE06": 1026.63, "PBEsol": 1026.46}, "S 2p3/2": {"r²SCAN": 166.37, "HSE06": 166.36, "PBEsol": 166.47}}, "electronic_permittivity_in_the_slab's_middle_in_r²SCAN": 5.4, "change_of_the_vacuum_level_from_the_clean_face's_in_r²SCAN_eV": 0.59}, "lines": [{"line": "Ti 2p3/2", "atom": "Ti1", "which_is": "Ti in Cl3Ti, bonded to 3 Cl, and to S of the surface", "atoms_like_it_with_itself": 1, "bond_lengths_ang": {"Cl": [2.18, 2.2, 2.22], "surface S": [2.2]}, "height_over_the_clean_face's_outermost_heavy_atom_ang": 1.7, "rerun": "So r²SCAN and HSE06 were run again from r²SCAN's own ground state, which stops sooner, with less of that transfer, and those are the values here. Where a transfer is real, the first value may be the better one. PBEsol's correction for the images takes the new dipole too. At first r²SCAN gave 461.59 eV.", "doubt": "Its energy was slow to settle, probably as electrons drifted into a level that the hole pulls down. So every functional's value may include some or all of that transfer, and a measured line may be split, or lie higher. ", "binding_energy_eV": {"r²SCAN": 461.75, "HSE06": 461.79, "PBEsol": 461.33}, "shifts": [{"from": "free TiCl4's Ti bonded to 4 Cl", "eV": {"r²SCAN": -3.21, "HSE06": -3.16, "PBEsol": -3.22}, "initial-state_part_in_r²SCAN_eV": -1.22, "final-state_part_in_r²SCAN_eV": -1.99}], "in_r²SCAN": {"bader_charge_without_and_with_the_hole_e": [1.9, 1.6], "species'_gain_of_bader_electrons_with_the_hole": 0.72, "correction_for_the_hole's_images_already_included_eV": 2.74}}, {"line": "Cl 2p3/2", "atom": "Cl2", "which_is": "Cl in Cl3Ti, bonded to Ti", "atoms_like_it_with_itself": 3, "bond_lengths_ang": {"Ti": [2.2]}, "height_over_the_clean_face's_outermost_heavy_atom_ang": 1.7, "binding_energy_eV": {"r²SCAN": 203.89, "HSE06": 203.93, "PBEsol": 203.86}, "shifts": [{"from": "free TiCl4's Cl bonded to Ti", "eV": {"r²SCAN": -2.13, "HSE06": -2.13, "PBEsol": -2.17}, "initial-state_part_in_r²SCAN_eV": -0.83, "final-state_part_in_r²SCAN_eV": -1.3}], "in_r²SCAN": {"bader_charge_without_and_with_the_hole_e": [-0.55, 0.08], "species'_gain_of_bader_electrons_with_the_hole": 0.26, "range_of_the_like_atoms'_initial-state_shifts_from_this_one_eV": [-0.03, 0.13], "correction_for_the_hole's_images_already_included_eV": 2.96}}, {"line": "S 2p3/2", "atom": "S3", "which_is": "surface S bonded to Zn, and to Ti of the species", "atoms_like_it_with_itself": 1, "bond_lengths_ang": {"Zn": [2.33], "species Ti": [2.2]}, "hydrogen_bonds": ["accepted from S, 2.69 Å from the H", "accepted from S, 2.50 Å from the H"], "height_over_the_clean_face's_outermost_heavy_atom_ang": -0.1, "binding_energy_eV": {"r²SCAN": 166.28, "HSE06": 166.31, "PBEsol": 166.37}, "shifts": [{"from": "the substrate's own line", "eV": {"r²SCAN": -0.09, "HSE06": -0.05, "PBEsol": -0.1}, "initial-state_part_in_r²SCAN_eV": -0.28, "final-state_part_in_r²SCAN_eV": 0.19}], "in_r²SCAN": {"bader_charge_without_and_with_the_hole_e": [-0.88, -0.55], "correction_for_the_hole's_images_already_included_eV": 2.84}}], "agreement_of_the_functionals": {"shifts_whose_sign_they_agree_on": 2, "shifts_whose_sign_they_disagree_on": 0, "other_shifts_within_0.1_eV_of_zero_in_one_or_more": 1, "their_mean_span": "0.05 eV, or 3% of the shifts' mean size"}, "clean_face's_top_atoms'_binding_energies_in_r²SCAN_eV": ["S bonded to 2 H and Zn, 0.1 Å deep: 168.48", "S bonded to H and Zn, 0.0 Å deep: 166.49", "S bonded to H and 3 Zn, 2.2 Å deep: 167.68", "S bonded to 3 Zn, 1.9 Å deep: 166.10", "S bonded to 4 Zn, 3.8 Å deep: 166.49"], "structure": {"about": "In Å, with z along the outward normal. The atoms with lines are numbered, and the rest of the species and the slab's nearest atoms follow.", "cell_ang": [[11.391, 0.0, 0.0], [0.0, 10.739, 0.0], [0.0, 0.0, 24.0]], "atoms": ["Ti1 0.00 0.00 0.00", "Cl2 1.78 -1.29 0.05", "S3 0.03 1.25 -1.81", "Cl -1.84 -1.24 -0.03", "Cl -0.01 1.35 1.71", "Zn 0.08 -0.15 -3.67", "H -3.01 0.59 -1.21", "H 2.53 1.34 -1.71", "H 1.64 3.16 -2.80", "H -1.93 -2.21 -2.78", "H 2.97 -3.12 -2.40", "H 0.32 -3.18 -2.22", "H -3.09 2.20 -2.40", "H -2.63 -4.10 -1.68", "S 3.84 0.99 -1.70"]}, "run_times": ["the ground state of a slab in VASP, in PBEsol and then r²SCAN, with its answer to a field (81 atoms): 660 s on 16 vCPUs (Intel Xeon).", "the ground state of a slab in VASP, in PBEsol and then r²SCAN and then HSE06 (81 atoms): 1,694 s on 16 vCPUs (Intel Xeon).", "a core hole of a slab in VASP, in PBEsol and then r²SCAN, 3 runs (81 atoms): 555 to 723 s each on 16 vCPUs (AMD EPYC, Intel Xeon).", "a core hole of a slab in VASP, in PBEsol and then r²SCAN and then HSE06, 3 runs (81 atoms): 907 to 1,408 s each on 16 vCPUs (Intel Xeon).", "a core hole of a slab in VASP, in r²SCAN (81 atoms): 990 s on 16 vCPUs (AMD EPYC).", "a core hole of a slab in VASP, in r²SCAN and then HSE06 (81 atoms): 1,733 s on 16 vCPUs (Intel Xeon)."]}